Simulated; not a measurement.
{"formula": "Eu2YTaO7", "space_group": "Cmcm", "property": "relaxed structure and formation energy", "method": {"name": "r²SCAN", "program": "our DFT code", "known_error": "On oxides and halides in our tests, it missed measured formation enthalpies by 0.07 eV per atom and volumes by 1% on average. Its competing phases and elements may have used any of our builds. Put on one zero, their energies agreed within 0.13 meV per atom in nine of ten, but about one magnetic run in fifty ended in another state."}, "notes": ["A learned potential took the relaxation's first steps, and DFT finished it. No distortion of lower symmetry was looked for, except any that an order of spins or orbitals brings, so the crystal may be unstable against one.", "The values with spin–orbit coupling rest on a further run, with no atom moved and the spins started along c. All the others leave it out. In our tests on six compounds, our DFT code and VASP differed by 0.01 eV per atom on average in the coupling's effect on the formation energy.", "The hull is built from a list of measured and predicted phases of these elements, in the same method. Most of those were relaxed by a learned potential and then loosely by DFT, which in a few left the potential's cell as it was.", "In our tests the cohesive energies of 22 transition metals missed by 0.4 eV per atom on average, and a compound carries its elements' errors in proportion.", "A label such as O1 counts that element's sites, in the structure's order.", "Our list of phases has no other structure of this formula, so none was compared.", "r²SCAN puts Eu's filled 4f levels too high, which narrows the gap of a compound of divalent Eu or closes it, and its volume can be 5% too small. It also binds trivalent Eu too weakly, by about 0.6 eV for each Eu atom beyond its usual error, in our test against measurement.", "Beside the open 4f shell of trivalent Ce, Eu or Yb, the gap in r²SCAN usually opens at the 4f levels, and was 4 to 8 times too narrow in our tests on five oxides.", "r²SCAN can choose the wrong magnetic order, or give one to a crystal that really has none."], "caution": "Some of these results are doubtful; see the notes after them.", "values": {"formation_energy_eV_per_atom": -3.381, "energy_above_hull_meV_per_atom": 34, "cohesive_energy_eV_per_atom": 6.68, "band_gap_eV": 0.34, "gap_is_direct": false, "least_direct_gap_eV": 0.35, "density_g_per_cm3": 7.61, "volume_Å3_per_atom": 13.6, "magnetic_order": "ferromagnetic", "kind_of_order_is_decided_in_this_method": false, "net_moment_μB_per_formula_unit": 12.0, "formation_energy_with_spin_orbit_eV_per_atom": -3.393, "band_gap_with_spin_orbit_eV": 0.34, "dimensions_of_bonding": 3, "is_polar": false, "nearest_neighbours_Å": {"Ta–O": 1.98, "Eu–O": 2.23, "Y–O": 2.31}, "neighbours": {"Eu": "7 O at 2.23 to 2.55 Å", "Y": "8 O (2 at 2.31, 2 at 2.38 and 4 at 2.59 Å) [YO₈ cube]", "Ta": "6 O (4 at 1.98 and 2 at 2.00 Å) [TaO₆ octahedron, angles 84 to 96°]", "O1 and O3": "2 Eu at 2.23 to 2.28 Å and 2 Y at 2.31 to 2.38 Å", "O2": "2 Ta at 2.00 Å (143° apart) and 2 Eu at 2.55 Å", "O4": "1 Ta at 1.98 Å, 2 Eu at 2.33 and 2.44 Å and 1 Y at 2.59 Å"}, "shortest_distances_of_other_pairs_Å": {"Eu–Eu": 3.47, "Eu–Ta": 3.58, "Y–Ta": 3.69, "Eu–Y": 3.69, "Y–Y": 3.79, "Ta–Ta": 3.79}, "lowest_mixture_of_other_formulas": [{"formula": "Eu3TaO7", "space_group": "Cmcm", "share_of_atoms": 0.5, "formation_energy_eV_per_atom": -3.252, "structure_is_by_analogy": true}, {"formula": "EuY2TaO7", "space_group": "Cmcm", "share_of_atoms": 0.5, "formation_energy_eV_per_atom": -3.579, "structure_is_by_analogy": true}], "energy_above_that_mixture_meV_per_atom": 34}, "structure": {"cell": {"a": 7.374, "b": 10.702, "c": 7.581}, "sites": [["Eu", "8g", 0.235, 0.2666, 0.25], ["Y", "4a", 0, 0, 0], ["Ta", "4b", 0, 0.5, 0], ["O", "4c", 0, 0.1348, 0.25], ["O", "4c", 0, 0.4414, 0.25], ["O", "4c", 0, 0.876, 0.25], ["O", "16h", 0.199, 0.3779, 0.5294]], "relaxed_in": "r²SCAN", "before_relaxation": {"source": "a guess, made by putting other elements into another crystal's structure, and relaxing or resizing it with learned potentials", "space_group": "Cmcm", "cell": {"a": 7.463, "b": 10.656, "c": 7.526}, "sites": [["Eu", "8g", 0.2341, 0.267, 0.25], ["Y", "4a", 0, 0, 0], ["Ta", "4b", 0, 0.5, 0], ["O", "4c", 0, 0.1348, 0.25], ["O", "4c", 0, 0.439, 0.25], ["O", "4c", 0, 0.8754, 0.25], ["O", "16h", 0.1978, 0.3778, 0.5303]]}}, "notes_on_the_results": {"notes": ["Through its 7 O, Eu shares edges with 3 Eu, 4 Y and 2 Ta, and corners with 1 Eu and 2 Ta. Through its 8 O, Y shares edges with 8 Eu, 2 Y and 2 Ta. Through its 6 O, Ta shares edges with 4 Eu and 2 Y, and corners with 4 Eu and 2 Ta (Ta–O–Ta 143°).", "The formation energy is relative to distorted bcc Eu (antiferromagnetic in r²SCAN), hcp Y (ferromagnetic in r²SCAN, unlike the real metal; the moments lower that metal by about 40 meV per Y atom), bcc Ta and O₂ molecules.", "The relaxed crystal is itself among the listed phases, one built by analogy with a form of Dy₂YTaO₇.", "Its Eu has a moment of about 6 μB, which marks it as trivalent, or nearly so. The real trivalent ion has no moment in its ground state, since its orbital moment, which is left out here, cancels its spin. r²SCAN also puts its one empty majority-spin 4f level at or just above the Fermi level, which closes any real gap or makes it far too narrow.", "The magnetic order is undecided, since the lowest states are too close to rank with confidence.", "The gap depends on the order: in r²SCAN and on the same k-points, another state, with opposed spins and no net moment, has a gap that is 0.18 eV wider.", "The band gap is indirect, from the zone-boundary point k = (0, 1, 0) to a point near k = (0, 0.73, 0). At their nearest, the two edges' k-points lie 0.16 Å⁻¹ apart. Both edges of the gap belong to the majority spin. The least direct gap within one spin lies at the zone-boundary point k = (0, 1, 0). Here k is in the reciprocal axes of the conventional cell."]}, "run_times": {"relaxation_and_ground_state": ["The learned potential PET-OMat, first guess at the structure, which DFT may not use (22 atoms): 8 s on 4 vCPUs (Intel Xeon).", "Our DFT code, r²SCAN single point, 5 runs (22 atoms, spin-polarised): from 34 s (36 k-points) to 66 s (60 k-points, light settings) on 4 vCPUs (Intel Xeon), summing to 4.2 min.", "Our DFT code, r²SCAN single point, 15 runs (spin-polarised): from 13 s to 54 s (both of those: 44 atoms, 32 k-points, light settings) on 16 vCPUs, summing to 6.7 min.", "Our DFT code, r²SCAN relaxation (22 atoms, 60 k-points, spin-polarised, 5 steps): 19 s on 16 vCPUs (Intel Xeon).", "Our DFT code, r²SCAN single point with band energies, 3 runs (22 atoms, spin-polarised): from 16 s (128 k-points, bands at 12 k-points) to 48 s (128 k-points, bands at 78 k-points) on 16 vCPUs (Intel Xeon), summing to 84 s.", "Our DFT code, r²SCAN+SOC single point with band energies (22 atoms, 48 k-points, bands at 16 k-points): 52 s on 16 vCPUs (Intel Xeon).", "Together these used 2.8 vCPU-hours."]}}